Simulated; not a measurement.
{"formula": "PdCu12Au3", "space_group": "P4/mmm", "property": "optical response and colour of a metal", "method": {"name": "r²SCAN", "program": "dft", "known_error": "In our tests on 21 metals, its reflectance near 633 nm missed the measured one by 4 percentage points in the median, but by 19 to 28 in copper, TiN and AuAl₂, and in an earlier test by 38 in VN."}, "notes": ["The spectrum is that of independent particles, without local fields or spin–orbit coupling. The free electrons' damping isn't calculated, but taken as 0.1 eV. The transitions between bands are smeared by 0.1 eV, and their lifetimes, which would smooth peaks and dips, are left out.", "A reflectance is a flat surface's at normal incidence, and the colour is that of its mirror reflection in daylight. They and ε are means over polarisations. The film is free-standing and has that mean ε, and the sunlight is AM1.5G. The sphere is far smaller than the wavelength, and a value for a range is a mean over photon energy.", "r²SCAN puts the filled d bands of Cu too high, so any transitions from them begin too low, in a true metal by some tenths of an eV.", "The lowest plasmon is taken as the first energy at which ε₁ rises through zero with an ε₂ under 2, or under 5 if that zero is sharp."], "values": {"unscreened_plasma_energy_of_free_electrons_eV": 6.53, "least_unscreened_plasma_energy_over_polarisations_eV": 6.31, "polarisation_of_plasmon_and_onset": "none, as they are those of the mean ε", "lowest_plasmon_eV": null, "interband_onset_eV": null, "reflectance_percent": {"450 nm": 56, "550 nm": 65, "633 nm": 70, "650 nm": 72}, "permittivity_at_633_nm": {"ε1": -12, "ε2": 11}, "interband_ε2": {"0.5 eV": 181, "0.75 eV": 62, "1 eV": 26, "1.25 eV": 12, "1.5 eV": 8.8, "2 eV": 10, "3 eV": 7.9, "5 eV": 5.3}, "plasmonic_quality_−ε1/ε2_at_633_nm": 1.1, "colour_CIELAB": {"L*": 85, "a*": 1, "b*": 8, "C*": 8}, "sunlight_absorbed_by_an_opaque_piece_percent": 24, "daylight_through_a_10_nm_film_percent": 35, "width_of_hyperbolic_range_eV": 0.0, "absorption_of_a_small_sphere_in_water_um2_per_um3": {"400 to 700 nm": 25, "700 to 1350 nm": 2.5}, "mean_interband_ε2_from_800_to_2500_nm": 47}, "structure": {"cell": {"a": 3.728, "c": 14.793}, "sites": [["Pd", "1a", 0, 0, 0], ["Cu", "1c", 0.5, 0.5, 0], ["Cu", "1d", 0.5, 0.5, 0.5], ["Cu", "2h", 0.5, 0.5, 0.2468], ["Cu", "4i", 0, 0.5, 0.1213], ["Cu", "4i", 0, 0.5, 0.3736], ["Au", "1b", 0, 0, 0.5], ["Au", "2g", 0, 0, 0.2475]], "relaxed_in": "r²SCAN", "starting_structure": "a calculated one from the Alexandria database"}, "ground_state": {"method": "r²SCAN", "program": "dft", "energy_above_hull_meV_per_atom": 0, "magnetic_order": "none"}, "notes_on_the_results": {"notes": ["The free electrons' plasma energy is 6.53 eV (6.6 across c and 6.3 along c). The mean ε₁ first rises through zero at 8.89 eV, but with an ε₂ of 2.5 that is too damped to count as a plasmon. With such a loss a zero counts only if its width is under a fifth of its energy, and this one's width is more than that energy. The mean ε has no plasmon up to 23 eV.", "The mean ε₂ of the transitions between bands is already over 1 at 0.3 eV, the lowest energy that is looked at, so no onset is given.", "The absorption of a small sphere of it in water has no strong, clear peak between 0.5 and 5 eV, but rises to 84 μm² per μm³ by 5 eV. The sphere's plasmon needs ε₁ near −3.5 and a small ε₂."]}, "run_times": {"this_property": ["r²SCAN single point with independent-particle optics (16 atoms, 256 k-points, 128-point k-mesh for the optics, 227 bands, k·p interpolation between the k-points): 4.9 min on 4 vCPUs (Intel Xeon)."]}}